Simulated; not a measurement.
{"formula": "Nd2Zn6Ge3", "space_group": "P-62m", "property": "relaxed structure and formation energy", "method": {"name": "r²SCAN", "program": "our DFT code", "known_error": "On compounds of trivalent lanthanides with 4f in the core in our tests, it missed measured volumes by 1.5% and five formation enthalpies by 0.1 eV per atom on average. Its competing phases and elements may have used one too. Put on one zero, their energies agreed within 0.13 meV per atom in nine of ten, but about one magnetic run in fifty ended in another state."}, "notes": ["A learned potential took the relaxation's first steps, and DFT finished it. No distortion of lower symmetry was looked for, except any that an order of spins or orbitals brings, so the crystal may be unstable against one.", "The hull is built from a list of measured and predicted phases of these elements, in the same method. Most of those were relaxed by a learned potential and then loosely by DFT, which in a few left the potential's cell as it was.", "The states at the Fermi level are averaged over about 0.1 eV.", "A label such as Zn1 counts that element's sites, in the structure's order.", "The formation energy is relative to double hcp Nd, hcp Zn and diamond Ge.", "Our list of phases has no other structure of this formula, so none was compared.", "Nd is calculated as trivalent, with its 4f electrons held in the core, so their moment and levels are left out. Its PAW file is pslibrary's, regenerated with an added f projector that was set by agreement with VASP.", "Holding 4f in the core leaves false steps in formation energy from one lanthanide to the next. The energy above the hull mostly cancels these steps. A frozen 4f shell overstates the lanthanides' contraction. In our r²SCAN tests against measured cells, insulators' volumes were typically 2% too large with Pr or Nd and 1 to 2% too small with Dy to Tm, against 0.5% too large with Y, La or Lu."], "structure": {"cell": {"a": 7.597, "c": 4.081}, "sites": [["Nd", "2c", "1/3", "2/3", 0], ["Zn", "3f", 0.1884, 0, 0], ["Zn", "3g", 0.7108, 0, 0.5], ["Ge", "3g", 0.3802, 0, 0.5]], "relaxed_in": "r²SCAN", "before_relaxation": {"source": "a measured one from the Crystallography Open Database", "space_group": "P-62m", "cell": {"a": 7.638, "c": 4.082}, "sites": [["Nd", "2c", "1/3", "2/3", 0], ["Zn", "3f", 0.1898, 0, 0], ["Zn", "3g", 0.7112, 0, 0.5], ["Ge", "3g", 0.3828, 0, 0.5]]}}, "values": {"formation_energy_eV_per_atom": -0.484, "energy_above_hull_meV_per_atom": 0, "band_gap_eV": 0.0, "states_at_fermi_level_per_eV_per_atom": 0.12, "unenhanced_sommerfeld_coefficient_mJ_per_K2_per_mol_of_atoms": 0.29, "density_g_per_cm3": 7.32, "volume_Å3_per_atom": 18.54, "magnetic_order_without_4f_moments": "none", "dimensions_of_bonding": 3, "is_polar": false, "nearest_neighbours_Å": {"Zn–Zn": 2.48, "Zn–Ge": 2.51, "Nd–Ge": 3.13}, "neighbours": {"Nd": "6 Ge at 3.13 Å and 9 Zn (3 at 3.23 and 6 at 3.40 Å)", "Zn1": "6 Zn (2 at 2.48 and 4 at 2.81 Å), 2 Ge at 2.51 Å and 2 Nd at 3.23 Å", "Zn2": "3 Ge (1 at 2.51 and 2 at 2.61 Å), 4 Zn at 2.81 Å and 4 Nd at 3.40 Å", "Ge": "5 Zn (3 at 2.51 and 2 at 2.61 Å) and 4 Nd at 3.13 Å"}, "lowest_mixture_of_other_formulas": [{"formula": "Nd4Zn5Ge6", "space_group": "Cmc2_1", "share_of_atoms": 0.559, "formation_energy_eV_per_atom": -0.653, "structure_is_by_analogy": true}, {"formula": "NdZn11", "space_group": "I4_1/amd", "share_of_atoms": 0.392, "formation_energy_eV_per_atom": -0.259, "structure_is_from": "the Materials Project"}, {"formula": "Ge", "share_of_atoms": 0.049}], "energy_above_that_mixture_meV_per_atom": -17}, "measured": ["Measured at an unlisted temperature: a = 7.638 Å and c = 4.082 Å (Grytsiv et al., Journal of Physics: Condensed Matter 15, 3053, 2003; COD 1533558). The relaxed volume is 1.1% smaller. In the measured cell, the relaxed fractional coordinates put every atom within 0.02 Å of its measured place.", "The measured ordered moment of its Nd atoms is 2.2 μB, at 1.5 K, by neutron diffraction (Paul, thesis, 2003). The calculation holds the 4f electrons of Nd in the core, and so leaves out their moments.", "An ordered moment that is measured by neutrons includes the orbital part, and in an antiferromagnet is lowered by zero-point fluctuations of the spins, while a calculated one is the spin within a sphere.", "Measured: volume 18.75 Å³/atom (diffraction)."], "notes_on_the_results": {"notes": ["The relaxed crystal is itself among the listed phases, one from the Materials Project, and the Materials Project or the COD lists a sample in its space group.", "No lower state came from starting with parallel spins.", "Its electrons could fill whole bands, but these overlap the next by at least 1.14 eV."]}, "run_times": {"relaxation_and_ground_state": ["Our DFT code, r²SCAN single point, 5 runs (11 atoms): from 12 s (54 k-points, spin-polarised) to 29 s (588 k-points) on 4 vCPUs (AMD EPYC), summing to 1.7 min.", "Our DFT code, r²SCAN relaxation (11 atoms, 225 k-points, 5 steps): 12 s on 16 vCPUs (AMD EPYC).", "Our DFT code, r²SCAN single point with band energies (11 atoms, 270 k-points, bands at 120 k-points): 16 s on 16 vCPUs (AMD EPYC).", "Together these used 14 vCPU-minutes."]}}